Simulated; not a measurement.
{"formula": "MgCrF6", "space_group": "R-3", "property": "shifts of the vibrations at Γ with pressure", "method": {"name": "harmonic modes at Γ, from force constants by displacements in r²SCAN+U, in cells with 2% less and more volume, with the shape and atoms relaxed, in the same magnetic order", "program": "The DFT code, with our own scripts for the modes and their slopes", "known_error": "We haven't tested a magnet's slopes against measurement, but in 14 insulators without moments, half of 62 measured slopes, all under 10 cm⁻¹ per GPa, were met within 0.4."}, "notes": ["A Grüneisen parameter is −d ln ν/d ln V, and a slope is that times the frequency over the bulk modulus, both at zero pressure and 0 K.", "In our tests, two codes' Grüneisen parameters differed by up to 0.15 for lines above 170 cm⁻¹, and mostly by up to 0.4 for those from 90 to 150, and none under 90 was compared. For a line near 90 cm⁻¹ that pressure softens fast, they were −5.9 and −4.4.", "Polar modes are taken at their transverse frequencies.", "The remaining notes are on the crystal's structure and ground state.", "In our tests on five chlorides and bromides, the gap in r²SCAN with a U was up to 1.5 eV too narrow. We have tested no fluoride, whose gap may be several eV too narrow.", "r²SCAN+U can choose the wrong magnetic order, or give one to a crystal that really has none."], "structure": {"cell": {"a": 5.019, "c": 13.201}, "sites": [["Mg", "3a", 0, 0, 0], ["Cr", "3b", 0, 0, 0.5], ["F", "18f", 0.0164, 0.3967, 0.2468]], "relaxed_in": "r²SCAN+U (U = 1 eV on Cr)", "starting_structure": "a measured one from the Crystallography Open Database"}, "values": {"highest_mode_slope_cm-1_per_GPa": -0.2, "highest_mode_gruneisen_parameter": -0.01, "least_gruneisen_parameter_of_modes_from_50_cm-1": -0.01, "modes": [{"frequency_cm-1": 119, "symmetry": "Eg", "allowed_in": "Raman", "gruneisen_parameter": 3.9, "slope_cm-1_per_GPa": 19.0, "kinetic_energy_and_motion": "F 100%"}, {"frequency_cm-1": 185, "symmetry": "Ag", "allowed_in": "Raman", "gruneisen_parameter": 3.16, "slope_cm-1_per_GPa": 24.2, "kinetic_energy_and_motion": "F 100%"}, {"frequency_cm-1": 186, "symmetry": "Eu", "allowed_in": "infrared", "gruneisen_parameter": 0.0, "slope_cm-1_per_GPa": 0.0, "kinetic_energy_and_motion": "F 95%"}, {"frequency_cm-1": 236, "symmetry": "Au", "allowed_in": "infrared", "gruneisen_parameter": 0.46, "slope_cm-1_per_GPa": 4.5, "kinetic_energy_and_motion": "F 78%, Mg 22%"}, {"frequency_cm-1": 278, "symmetry": "Au", "allowed_in": "infrared", "gruneisen_parameter": 0.37, "slope_cm-1_per_GPa": 4.3, "kinetic_energy_and_motion": "F 71%, Cr 18%"}, {"frequency_cm-1": 284, "symmetry": "Eu", "allowed_in": "infrared", "gruneisen_parameter": 0.25, "slope_cm-1_per_GPa": 2.9, "kinetic_energy_and_motion": "F 46%, Mg 40%"}, {"frequency_cm-1": 307, "symmetry": "Ag", "allowed_in": "Raman", "gruneisen_parameter": 0.52, "slope_cm-1_per_GPa": 6.6, "kinetic_energy_and_motion": "F 100%"}, {"frequency_cm-1": 318, "symmetry": "Eg", "allowed_in": "Raman", "gruneisen_parameter": 0.55, "slope_cm-1_per_GPa": 7.2, "kinetic_energy_and_motion": "F 100%"}, {"frequency_cm-1": 408, "symmetry": "Au", "allowed_in": "infrared", "gruneisen_parameter": 0.68, "slope_cm-1_per_GPa": 11.5, "kinetic_energy_and_motion": "Mg 53%, F 30%, Cr 17%"}, {"frequency_cm-1": 414, "symmetry": "Eu", "allowed_in": "infrared", "gruneisen_parameter": 0.51, "slope_cm-1_per_GPa": 8.8, "kinetic_energy_and_motion": "Mg 43%, F 38%, Cr 19%"}, {"frequency_cm-1": 423, "symmetry": "Eg", "allowed_in": "Raman", "gruneisen_parameter": 0.57, "slope_cm-1_per_GPa": 10.1, "kinetic_energy_and_motion": "F 100%; stretches Cr–F"}, {"frequency_cm-1": 595, "symmetry": "Au", "allowed_in": "infrared", "gruneisen_parameter": 0.22, "slope_cm-1_per_GPa": 5.3, "kinetic_energy_and_motion": "F 61%, Cr 38%; stretches Cr–F"}, {"frequency_cm-1": 598, "symmetry": "Eu", "allowed_in": "infrared", "gruneisen_parameter": 0.06, "slope_cm-1_per_GPa": 1.6, "kinetic_energy_and_motion": "F 62%, Cr 38%; stretches Cr–F"}, {"frequency_cm-1": 654, "symmetry": "Ag", "allowed_in": "Raman", "gruneisen_parameter": -0.01, "slope_cm-1_per_GPa": -0.2, "kinetic_energy_and_motion": "F 100%; stretches Cr–F"}], "bulk_modulus_GPa": 24, "percent_change_of_axes_for_1_percent_of_volume": {"a": 0.51, "c": -0.01}}, "ground_state": {"method": "r²SCAN+U", "program": "dft", "energy_above_hull_meV_per_atom": 0, "magnetic_order": "ferromagnetic"}, "notes_on_the_results": {"notes": ["A separate calculation of its harmonic spectrum, by frozen waves, found no imaginary mode at its own wavevectors."]}, "run_times": {"this_property": ["r²SCAN+U relaxation in a fixed cell, 5 runs (8 atoms, 432 k-points, spin-polarised): from 6 s (1 step) to 14 s (3 steps) on 16 vCPUs (AMD EPYC), summing to 57 s.", "r²SCAN+U finite-difference Γ-point phonons with their ground state, 3 runs (8 atoms, 6×6×6 k-mesh, spin-polarised): 66 to 79 s each on 16 vCPUs (AMD EPYC), summing to 3.5 min.", "Together these used 72 vCPU-minutes."]}}